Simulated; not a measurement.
{"material": "amorphous Er₀.₆La₀.₄O₁.₅ on GaN", "family": "amorphous insulators on GaN and silicon carbide", "design": {"channel": "GaN", "host": "Er", "guest": "La", "share": 0.4, "nitrogen": 0}, "what": "one cell of amorphous Er₀.₆La₀.₄O₁.₅", "formula": "Er23La15O57", "method": "Quenched from the melt with the learned potential PET-MAD, which also gave the vibrations, and relaxed with its cell in r²SCAN (our DFT code). The gap with vibrations is from one snapshot, so its difference from the gap at rest is noisy. A gap is at Γ. It passes over one filled level for every 20 anions, and up to as many empty ones that are spread over fewer than ten atoms. The optical permittivity is from r²SCAN in VASP.", "check_against_measurements": {"summary": "Barriers for holes were compared with 18 photoemission values from three groups, mostly of simple oxides on GaN. A change of insulator within one group's values was 0.63 eV off, against 1.03 eV for predicting no change, but among the metal oxides alone it was hardly better than predicting no change. Barriers for electrons failed the same check (1.6 eV off, no better than no change), and oxynitrides, the interface's own dipole and the other properties are unchecked.", "properties": {"barrier for holes": {"bar": "missed, with an error in a change of 0.63 eV, where 0.5 was allowed and predicting no change gives 1.03", "least_change_taken_as_resolved": "0.65 eV"}}, "failed": {"barrier for electrons": "an error in a change of 1.63 eV, against a bar of 0.50 and 1.60 for predicting no change"}}, "known_limit": "Against 12 measured cases on GaN and SiC, ten of this method's conduction edges were within about 0.8 eV, as often high as low. MgO's was about 3 eV too low, and that of an oxide of Al and Ti 1.5 eV too high. So a change in the barrier for electrons between insulators was no better than predicting none. Where our DFT code holds a lanthanide's 4f shell in the core, it uses pslibrary's PAW files with an added f projector. That projector was set by agreement with VASP, so a repeat in VASP isn't wholly independent.", "caveats": ["The learned potential treated Er as Y. DFT has Er with its 4f shell in the core, so the edges leave out any 4f levels.", "By our own rule, a cell is partly crystallised if its cations' strongest Bragg peak is over half a perfect crystal's. Glassy ones have 0.15 to 0.4 of it, and some lie between.", "The hybrid's gaps of these glasses can miss those of real films by about 2 eV either way. Silica's is 9.9 eV against a measured 8.9 (Afanas'ev and Stesmans, 2000), and MgO's barriers on GaN are 2.3 eV for holes and 0.1 for electrons, against a measured 1.2 and 2.8 (Supardan and colleagues, 2019)."], "quench_ps": 13.8, "partly_crystallised": false, "density_g_cm3": 7.326, "optical_permittivity_zz": 3.829, "gap_ev": {"r2scan": 3.606, "hse06": 4.581, "dielectric_dependent_pbe0": 5.414, "dielectric_dependent_pbe0_with_vibrations": 5.211}, "cations": {"Er": {"anions_around": 5.87, "median_bond_angstrom": 2.236}, "La": {"anions_around": 6.267, "median_bond_angstrom": 2.453}}, "largest_force_left_ev_angstrom": 0.037, "structure_from_learned_potential": {"lattice_angstrom": [[11.695, 0.0, 0.0], [0.0, 11.695, 0.0], [0.0, 0.0, 11.695]], "sites_fractional": [["Er", 0.3241, 0.4215, 0.2776], ["O", 0.7309, 0.0413, 0.7373], ["Er", 0.6699, 0.6695, 0.3128], ["Er", 0.1564, 0.3633, 0.7779], ["O", 0.186, 0.0902, 0.3974], ["Er", 0.1905, 0.7927, 0.9397], ["Er", 0.1234, 0.213, 0.5205], ["O", 0.1791, 0.4016, 0.1549], ["O", 0.8118, 0.4498, 0.929], ["La", 0.6889, 0.4308, 0.768], ["O", 0.1033, 0.7269, 0.768], ["O", 0.5118, 0.4568, 0.6559], ["O", 0.0353, 0.1787, 0.1321], ["Er", 0.3655, 0.3567, 0.5691], ["O", 0.5704, 0.0917, 0.3409], ["Er", 0.3723, 0.858, 0.6712], ["O", 0.6987, 0.5408, 0.4443], ["Er", 0.2052, 0.2306, 0.0864], ["O", 0.4527, 0.4581, 0.4203], ["O", 0.1924, 0.6956, 0.346], ["O", 0.3737, 0.2624, 0.1937], ["La", 0.0185, 0.6421, 0.2351], ["O", 0.3616, 0.9225, 0.3182], ["La", 0.1831, 0.0813, 0.8222], ["Er", 0.9125, 0.4223, 0.5426], ["La", 0.8255, 0.6914, 0.5581], ["O", 0.7985, 0.7192, 0.9304], ["La", 0.4664, 0.2833, 0.9744], ["O", 0.0163, 0.8739, 0.2312], ["O", 0.0636, 0.4664, 0.906], ["O", 0.2538, 0.2287, 0.6709], ["La", 0.8739, 0.1598, 0.6608], ["O", 0.8378, 0.721, 0.2409], ["O", 0.5731, 0.1112, 0.0373], ["Er", 0.5258, 0.6075, 0.5376], ["O", 0.5373, 0.4967, 0.9163], ["O", 0.3299, 0.1381, 0.9659], ["O", 0.7997, 0.9739, 0.0247], ["La", 0.55, 0.1042, 0.6744], ["La", 0.3781, 0.1325, 0.3604], ["O", 0.3637, 0.5689, 0.1579], ["O", 0.7168, 0.2947, 0.268], ["Er", 0.8504, 0.8938, 0.3361], ["O", 0.2509, 0.4819, 0.6646], ["O", 0.3811, 0.6757, 0.6378], ["Er", 0.91, 0.2548, 0.2555], ["O", 0.6428, 0.6874, 0.6636], ["O", 0.7516, 0.3126, 0.5931], ["La", 0.7316, 0.4387, 0.1049], ["O", 0.3205, 0.6451, 0.9132], ["O", 0.8501, 0.5306, 0.6884], ["O", 0.5114, 0.9462, 0.787], ["Er", 0.7328, 0.7992, 0.0795], ["O", 0.3443, 0.8094, 0.076], ["O", 0.2889, 0.9129, 0.8306], ["O", 0.0519, 0.063, 0.6548], ["O", 0.1144, 0.2378, 0.9186], ["Er", 0.7314, 0.1252, 0.921], ["O", 0.4671, 0.9659, 0.5519], ["Er", 0.3475, 0.7415, 0.2523], ["O", 0.6346, 0.6223, 0.1381], ["O", 0.858, 0.067, 0.2628], ["O", 0.7965, 0.2313, 0.0655], ["O", 0.8716, 0.2189, 0.838], ["Er", 0.2107, 0.5215, 0.0176], ["La", 0.4425, 0.9583, 0.9797], ["O", 0.4962, 0.7175, 0.3706], ["Er", 0.4818, 0.6469, 0.0246], ["La", 0.1769, 0.6398, 0.5631], ["O", 0.9123, 0.4323, 0.1655], ["Er", 0.3923, 0.5363, 0.7846], ["O", 0.3102, 0.3978, 0.8998], ["Er", 0.0335, 0.8749, 0.6644], ["Er", 0.9491, 0.3205, 0.9766], ["O", 0.4841, 0.223, 0.5226], ["O", 0.2032, 0.8418, 0.5747], ["Er", 0.9734, 0.0031, 0.0965], ["O", 0.8737, 0.7956, 0.7144], ["O", 0.5764, 0.8044, 0.9752], ["O", 0.0863, 0.9543, 0.955], ["O", 0.0219, 0.3244, 0.6511], ["O", 0.7108, 0.8123, 0.4419], ["O", 0.9639, 0.2746, 0.4313], ["La", 0.1511, 0.905, 0.3855], ["O", 0.9668, 0.8544, 0.4862], ["O", 0.6675, 0.899, 0.2322], ["O", 0.5955, 0.2436, 0.8302], ["Er", 0.5466, 0.9085, 0.3902], ["La", 0.6276, 0.3378, 0.4342], ["Er", 0.6829, 0.099, 0.1942], ["O", 0.9981, 0.5785, 0.4818], ["La", 0.6896, 0.8287, 0.7938], ["O", 0.0951, 0.6678, 0.0567], ["O", 0.2525, 0.3205, 0.426], ["La", 0.9392, 0.6203, 0.8508]]}, "structure_after_r2scan": {"lattice_angstrom": [[11.742, -0.064, -0.256], [-0.064, 11.579, 0.244], [-0.256, 0.244, 11.419]], "sites_fractional": [["Er", 0.318, 0.4211, 0.2793], ["O", 0.7323, 0.0405, 0.7408], ["Er", 0.6656, 0.6751, 0.3169], ["Er", 0.1566, 0.3661, 0.7769], ["O", 0.1879, 0.0887, 0.4046], ["Er", 0.193, 0.7936, 0.9408], ["Er", 0.1228, 0.212, 0.5198], ["O", 0.1754, 0.4002, 0.1515], ["O", 0.8177, 0.4548, 0.9275], ["La", 0.6973, 0.4298, 0.7584], ["O", 0.1043, 0.7288, 0.7727], ["O", 0.5072, 0.4551, 0.6636], ["O", 0.036, 0.182, 0.1326], ["Er", 0.363, 0.3589, 0.5713], ["O", 0.5751, 0.0936, 0.346], ["Er", 0.3706, 0.8599, 0.6694], ["O", 0.6922, 0.5417, 0.4482], ["Er", 0.2045, 0.2334, 0.0849], ["O", 0.446, 0.4645, 0.4238], ["O", 0.1954, 0.6896, 0.3471], ["O", 0.3735, 0.2687, 0.1983], ["La", 0.0096, 0.6242, 0.2398], ["O", 0.3598, 0.9211, 0.3103], ["La", 0.1854, 0.0829, 0.8239], ["Er", 0.9133, 0.4172, 0.5341], ["La", 0.8304, 0.6868, 0.5585], ["O", 0.8005, 0.719, 0.9418], ["La", 0.4677, 0.283, 0.9798], ["O", 0.0072, 0.8822, 0.2263], ["O", 0.0656, 0.4643, 0.9006], ["O", 0.2538, 0.2316, 0.6749], ["La", 0.8742, 0.1567, 0.6568], ["O", 0.8334, 0.7208, 0.2493], ["O", 0.578, 0.1111, 0.0385], ["Er", 0.5262, 0.6059, 0.5428], ["O", 0.5356, 0.4946, 0.9333], ["O", 0.3281, 0.1362, 0.9762], ["O", 0.8001, 0.9726, 0.0187], ["La", 0.5527, 0.1056, 0.6708], ["La", 0.3777, 0.1263, 0.3663], ["O", 0.3589, 0.5706, 0.1605], ["O", 0.7157, 0.2961, 0.2601], ["Er", 0.8521, 0.8926, 0.334], ["O", 0.2551, 0.4837, 0.6649], ["O", 0.3916, 0.6802, 0.642], ["Er", 0.9101, 0.254, 0.2508], ["O", 0.6551, 0.6659, 0.6728], ["O", 0.7506, 0.3115, 0.5841], ["La", 0.7318, 0.4501, 0.0996], ["O", 0.3213, 0.6458, 0.9097], ["O", 0.8668, 0.5222, 0.6824], ["O", 0.5105, 0.9436, 0.7832], ["Er", 0.7323, 0.8018, 0.0823], ["O", 0.3479, 0.8057, 0.075], ["O", 0.2882, 0.9135, 0.8265], ["O", 0.0514, 0.0613, 0.6523], ["O", 0.1096, 0.2362, 0.9157], ["Er", 0.7296, 0.1299, 0.921], ["O", 0.4623, 0.9669, 0.543], ["Er", 0.3463, 0.738, 0.2549], ["O", 0.6316, 0.6218, 0.1451], ["O", 0.8568, 0.0685, 0.2654], ["O", 0.8049, 0.2311, 0.0649], ["O", 0.8611, 0.231, 0.8319], ["Er", 0.2103, 0.524, 0.0148], ["La", 0.447, 0.9566, 0.9795], ["O", 0.4972, 0.7203, 0.3718], ["Er", 0.4776, 0.6471, 0.0304], ["La", 0.1752, 0.639, 0.5575], ["O", 0.9129, 0.4446, 0.1819], ["Er", 0.3957, 0.5356, 0.79], ["O", 0.3068, 0.3979, 0.906], ["Er", 0.0382, 0.8736, 0.6608], ["Er", 0.949, 0.3191, 0.9692], ["O", 0.4775, 0.2287, 0.5195], ["O", 0.2031, 0.8409, 0.5728], ["Er", 0.972, 0.0081, 0.0882], ["O", 0.8772, 0.7985, 0.7139], ["O", 0.577, 0.8006, 0.9755], ["O", 0.0892, 0.9527, 0.9595], ["O", 0.026, 0.3219, 0.6468], ["O", 0.7105, 0.8169, 0.4464], ["O", 0.9575, 0.2641, 0.4335], ["La", 0.1514, 0.904, 0.3752], ["O", 0.9715, 0.8467, 0.4833], ["O", 0.6647, 0.9018, 0.2307], ["O", 0.5938, 0.2434, 0.8283], ["Er", 0.5484, 0.9086, 0.3891], ["La", 0.6209, 0.3402, 0.4235], ["Er", 0.6831, 0.1021, 0.2002], ["O", 0.9969, 0.5718, 0.4622], ["La", 0.6933, 0.8249, 0.7928], ["O", 0.094, 0.6635, 0.0495], ["O", 0.2425, 0.3283, 0.4288], ["La", 0.9439, 0.6257, 0.8596]]}, "run_times": ["r²SCAN and HSE06 on the channel's crystal in our DFT code (4 atoms): 11 s on 16 vCPUs (Intel Xeon).", "melt, quench and vibrations of the glass with PET-MAD, 6 runs (95 atoms): 1,516 to 1,742 s each on 4 vCPUs (AMD EPYC).", "r²SCAN relaxation of the glass in our DFT code, 6 runs (95 atoms): 236 to 958 s each on 16 vCPUs (Intel Xeon).", "levels of the glass in our DFT code, once with HSE06 and twice with dielectric-dependent PBE0, 6 runs (95 atoms): 348 to 632 s each on 16 vCPUs (Intel Xeon).", "melt and quench of the insulator on the channel with PET-MAD, 10 runs (277 atoms): 1,313 to 5,399 s each on 16 vCPUs (AMD EPYC).", "r²SCAN relaxation of the stack in our DFT code, 10 runs (367 atoms): 609 to 1,323 s each on 16 vCPUs (Intel Xeon)."]}